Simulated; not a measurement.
{"formula": "Cu5Au7Sn", "space_group": "Imm2", "property": "Bader charges", "method": {"name": "r²SCAN, with Bader's analysis of the density", "program": "our DFT code", "known_error": "In our tests on over 100 crystals, our DFT code's and VASP's mean charges of an element differed by 0.01 e in the median, and by about 0.3 e at most, in perchlorates, where our DFT code's match a calculation with all the electrons."}, "notes": ["Sites are numbered by element in the order of the structure's list, and are given only where an element's atoms differ by 0.05 e or more.", "A Bader charge is not an oxidation state: in a salt it's usually smaller, and in an alloy it also counts how the atoms share the space.", "Our own script averages the atoms' charges, and gives any maximum of the density on a bond between two like atoms of a non-metal or metalloid to those atoms.", "Electrons between the atoms, as in an electride, count as an atom's unless the density has a maximum there.", "The values leave out spin–orbit coupling."], "values": {"mean_charges_e": {"Cu": 0.27, "Au": -0.31, "Sn": 0.82}, "charges_of_unlike_sites_e": {"Cu1": 0.21, "Cu2": 0.28, "Au1": -0.28, "Au2": -0.36, "Au3": -0.23, "Au4": -0.28, "Au5": -0.36}, "mean_basin_volumes_Å3": {"Cu": 11.2, "Au": 19.2, "Sn": 19.4}}, "structure": {"cell": {"a": 5.287, "b": 8.804, "c": 9.02}, "sites": [["Cu", "2a", 0, 0, 0], ["Cu", "8e", 0.2507, 0.2427, 0.0103], ["Au", "2a", 0, 0, 0.521], ["Au", "2b", 0, 0.5, 0.611], ["Au", "2b", 0, 0.5, 0.9409], ["Au", "4d", 0, 0.1666, 0.2531], ["Au", "4d", 0, 0.1956, 0.766], ["Sn", "2b", 0, 0.5, 0.2898]], "relaxed_in": "r²SCAN", "starting_structure": "a calculated one from the Alexandria database"}, "ground_state": {"method": "r²SCAN", "program": "our DFT code", "energy_above_hull_meV_per_atom": 71, "magnetic_order": "none"}, "run_times": {"this_property": ["Our DFT code, r²SCAN single point with Bader charges (13 atoms, 500 k-points): 64 s on 16 vCPUs (Intel Xeon)."]}}